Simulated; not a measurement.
{"formula": "C13H17N5OS2Zn", "space_group": "P-1", "property": "Bader charges", "method": {"name": "r²SCAN+rVV10, with Bader's analysis of the density", "program": "our DFT code", "known_error": "In our tests on over 100 crystals, our DFT code's and VASP's mean charges of an element differed by 0.01 e in the median, and by about 0.3 e at most, in perchlorates, where our DFT code's match a calculation with all the electrons."}, "notes": ["Sites are numbered by element in the order of the structure's list, and are given only where an element's atoms differ by 0.05 e or more.", "A Bader charge is not an oxidation state: in a salt it's usually smaller, and in an alloy it also counts how the atoms share the space.", "Our own script averages the atoms' charges, and gives any maximum of the density on a bond between two like atoms of a non-metal or metalloid to those atoms.", "The remaining notes are on the crystal's structure and ground state.", "In a crystal of molecules, the gap in r²SCAN+rVV10 was typically 35 to 45% narrower than by G₀W₀ in our tests."], "structure": {"cell": {"a": 7.955, "b": 9.054, "c": 12.358, "alpha": 74.77, "beta": 74.22, "gamma": 71.04}, "sites": [["Zn", "2i", 0.2298, 0.1744, 0.2414], ["C", "2i", 0.0155, 0.442, 0.3633], ["C", "2i", 0.0707, 0.0489, 0.6825], ["C", "2i", 0.1204, 0.6303, 0.6553], ["C", "2i", 0.1517, 0.8716, 0.6921], ["C", "2i", 0.1921, 0.1932, -0.0015], ["C", "2i", 0.2513, 0.6089, 0.969], ["C", "2i", 0.2553, 0.749, 0.9929], ["C", "2i", 0.3166, 0.5992, 0.2967], ["C", "2i", 0.3139, 0.4603, 0.2547], ["C", "2i", 0.3891, 0.5383, 0.8864], ["C", "2i", 0.3986, 0.8134, 0.9328], ["C", "2i", 0.4538, 0.8786, 0.3883], ["C", "2i", 0.4727, 0.3896, 0.1696], ["O", "2i", 0.0725, 0.1299, 0.5663], ["N", "2i", 0.0399, 0.8016, 0.6541], ["N", "2i", 0.1797, 0.1551, 0.0987], ["N", "2i", 0.1855, 0.3926, 0.2845], ["N", "2i", 0.3608, 0.9812, 0.3326], ["N", "2i", 0.4699, 0.254, 0.1463], ["H", "2i", 0.0383, 0.4285, 0.6485], ["H", "2i", 0.0258, 0.8578, 0.5724], ["H", "2i", 0.0712, 0.9253, 0.2726], ["H", "2i", 0.0377, 0.3966, 0.4511], ["H", "2i", 0.1533, 0.5742, 0.7396], ["H", "2i", 0.1451, 0.0952, 0.7224], ["H", "2i", 0.1547, 0.8181, 0.7819], ["H", "2i", 0.1418, 0.5551, 1.0144], ["H", "2i", 0.149, 0.8082, 0.0559], ["H", "2i", 0.1933, 0.1455, 0.5356], ["H", "2i", 0.2464, 0.6066, 0.5908], ["H", "2i", 0.1926, 0.6426, 0.3569], ["H", "2i", 0.2917, 0.846, 0.6423], ["H", "2i", 0.3376, 0.6971, 0.2254], ["H", "2i", 0.388, 0.4288, 0.8669], ["H", "2i", 0.4087, 0.9226, 0.9479], ["H", "2i", 0.4319, 0.566, 0.3388], ["S", "2i", 0.2096, 0.2411, 0.8614], ["S", "2i", 0.4202, 0.2659, 0.535]], "relaxed_in": "r²SCAN+rVV10", "starting_structure": "a measured one from the Crystallography Open Database"}, "values": {"mean_charges_e": {"Zn": 1.31, "C": 0.33, "O": -1.16, "N": -1.34, "H": 0.11, "S": 0.19}, "charges_of_unlike_sites_e": {"C1": 0.35, "C2": 0.49, "C3": 0.33, "C4": 0.32, "C5": 0.49, "C6": -0.03, "C7": -0.03, "C8": -0.05, "C9": 0.74, "C10": -0.03, "C11": 0.57, "C12": 0.55, "C13": 0.53, "N1": -1.14, "N2": -1.46, "N3": -1.31, "N4": -1.46, "N5": -1.33, "H1": 0.05, "H2": 0.44, "H3": 0.03, "H4": 0.05, "H5": 0.03, "H6": 0.04, "H7": 0.04, "H8": 0.09, "H9": 0.1, "H10": 0.58, "H11": 0.04, "H12": 0.07, "H13": 0.03, "H14": 0.06, "H15": 0.11, "H16": 0.1, "H17": 0.08, "S1": 0.21, "S2": 0.16}, "mean_basin_volumes_Å3": {"Zn": 10.4, "C": 9.4, "O": 15.7, "N": 15.8, "H": 6.0, "S": 31.7}}, "ground_state": {"method": "r²SCAN+rVV10", "program": "our DFT code", "energy_above_hull_meV_per_atom": 204, "magnetic_order": "none"}, "notes_on_the_results": {"notes": ["The remaining notes are on the crystal's structure and ground state.", "Its volume ends 7% smaller than in the measured structure from which it began. The calculation leaves out thermal and zero-point expansion."]}, "run_times": {"this_property": ["Our DFT code, r²SCAN+rVV10 single point with Bader charges (78 atoms, 60 k-points): 94 s on 16 vCPUs (Intel Xeon)."]}}